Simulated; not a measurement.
{"formula": "Cd(HF)(AsF6)2", "space_group": "P2_1/c", "property": "point defect", "of": {"defect": "F vacancy", "site_is_one_of": [["F", "4e", 0.0476, 0.2249, 0.0756], ["F", "4e", 0.0487, 0.5252, 0.176], ["F", "4e", 0.1054, 0.2588, 0.8166], ["F", "4e", 0.1063, 0.5118, 0.4203], ["F", "4e", 0.1485, 0.0214, 0.2054], ["F", "4e", 0.1502, 0.7341, 0.3126], ["F", "4e", 0.2402, 0.0773, 0.5381], ["F", "4e", 0.3452, 0.723, 0.1569], ["F", "4e", 0.3497, 0.0654, 0.8178], ["F", "4e", 0.3896, 0.5407, 0.5676], ["F", "4e", 0.3954, 0.2069, 0.2201], ["F", "4e", 0.4582, 0.5799, 0.807], ["F", "4e", 0.4621, 0.253, 0.9587]]}, "method": {"name": "DD-RSH-CAM supercell at one k-point, with the atoms held where r²SCAN left them after a search in PBEsol, and corrected for its size", "program": "VASP 6.6.1, with our DFT code for the band gap and the permittivities, and pydefect 0.10.1 for the correction", "known_error": "Seven anion vacancies' levels were 0.2 eV from measured ones on average."}, "notes": ["In our tests on seven alkali halides, DD-RSH-CAM's gap was within 0.45 eV of the measured one in five, and 0.8 and 1.3 eV too wide in the two fluorides. So this gap may be too wide, and levels may lie nearer one edge or both than is given.", "The remaining notes are on the crystal's structure and ground state.", "The gap of a halide in r²SCAN is typically 25 to 35% too narrow, by our tests."], "caution": "Some of these results are doubtful; see the notes after them.", "structure": {"cell": {"a": 9.411, "b": 9.345, "c": 10.562, "beta": 104.02}, "sites": [["Cd", "4e", 0.2571, 0.1718, 0.0111], ["As", "4e", 0.0036, 0.6252, 0.2986], ["As", "4e", 0.4919, 0.6667, 0.6766], ["H", "4e", 0.1876, 0.036, 0.5941], ["F", "4e", 0.0476, 0.2249, 0.0756], ["F", "4e", 0.0487, 0.5252, 0.176], ["F", "4e", 0.1054, 0.2588, 0.8166], ["F", "4e", 0.1063, 0.5118, 0.4203], ["F", "4e", 0.1485, 0.0214, 0.2054], ["F", "4e", 0.1502, 0.7341, 0.3126], ["F", "4e", 0.2402, 0.0773, 0.5381], ["F", "4e", 0.3452, 0.723, 0.1569], ["F", "4e", 0.3497, 0.0654, 0.8178], ["F", "4e", 0.3896, 0.5407, 0.5676], ["F", "4e", 0.3954, 0.2069, 0.2201], ["F", "4e", 0.4582, 0.5799, 0.807], ["F", "4e", 0.4621, 0.253, 0.9587]], "relaxed_in": "r²SCAN", "starting_structure": "a measured one from the Crystallography Open Database"}, "values": {"host_band_gap_eV": 12.08, "stable_charges": [1, 0, -1], "transition_levels": [{"charges": "+1/0", "above_valence_band_eV": 8.21, "below_conduction_band_eV": 3.87}, {"charges": "0/-1", "above_valence_band_eV": 8.58, "below_conduction_band_eV": 3.5}]}, "ground_state": {"method": "r²SCAN", "program": "our DFT code", "energy_above_hull_meV_per_atom": 0, "magnetic_order": "none"}, "notes_on_the_results": {"notes": ["From another starting structure this defect rearranged the whole cell, so a lower form exists, its energies are upper limits, and its levels may be wrong.", "Charges from +1 to −1 were calculated, in a supercell of 68 atoms whose images lie 9.3 Å apart. There, at one mean-value k-point, away from Γ, VASP relaxed seven defect structures with PBEsol, and then, with r²SCAN, the best at each charge that the defect held. A relaxation stops, often at its first step in the second functional, once it is predicted to gain under 4 meV more in the first or 8 meV in the second, and that gain is counted. One that runs out of steps may have up to 50 meV left. The size correction (after Kumagai and Oba) uses a static permittivity taken as 4.4 to 8.2 by axis. In our DFT code's perturbation theory with r²SCAN a polar vibration is too near zero in frequency to fix the permittivity, and that vibration is taken as real and very soft. Of the 13 sites that F has, only three were calculated.", "VASP then ran DD-RSH-CAM on three of the defect's structures and on the perfect cell, with the atoms held. Those are the states that were stable in r²SCAN or might become so, and the hybrid hasn't tested any other charge. The valence-band top is the perfect cell's highest level, moved by r²SCAN's step from its k-point to the true top, and the gap of 12.1 eV is DD-RSH-CAM's by our DFT code. DD-RSH-CAM's share of exact exchange falls from 100% at short range to 50% at long range, which is the inverse of the crystal's electronic permittivity, and is half way between at 0.3 Å.", "As the Fermi level rises through the gap, the defect's charge goes from +1 to 0, then −1. (+1/0) lies 8.21 eV above the valence-band top and 3.87 eV below the conduction-band bottom. (0/−1) lies 8.58 eV above the valence-band top and 3.50 eV below the conduction-band bottom.", "Counting from the valence-band top, the study from r²SCAN's energies, in HSE06's gap of 7.0 eV, has (+1/0) at 4.37 eV; (0/−1) at 4.81 eV. That puts (+1/0) 2.62 eV and (0/−1) 2.18 eV below HSE06's conduction-band bottom.", "At a charge of +1, its nearest As (at first 1.70 Å away) moves about 0.35 Å outwards. At a charge of 0, with one unpaired electron and 76% of the atoms' spin on one As and two F, its nearest As (at first 1.70 Å away) moves about 0.05 Å inwards. At a charge of −1, its nearest As (at first 1.70 Å away) moves about 0.25 Å inwards.", "At a charge of −1, DD-RSH-CAM leaves a force of 2.2 eV/Å, net of any in the perfect cell, on an atom, so that state might gain up to some tenths of an eV by relaxing.", "It didn't settle on every site, so a lower one may have been missed."]}, "run_times": {"this_property": ["Our DFT code, r²SCAN DFPT permittivity and Born charges with their ground state (68 atoms, 12 k-points, further k-points of its own for the field's response): 3.1 min on 16 vCPUs (Intel Xeon).", "Our DFT code, RPA@r²SCAN dielectric matrix at one q-point with its ground state (68 atoms, 1 k-point, 3,760 empty bands, 100 eV screening cutoff): 2.9 min on 16 vCPUs (AMD EPYC).", "Our DFT code, DD-RSH-CAM single point (68 atoms, 6 k-points): 5.7 min on 32 vCPUs (Intel Xeon).", "Our DFT code, DD-RSH-CAM's screened stand-in single point with band energies (68 atoms, 6 k-points, bands at 1 k-point): 6.5 min on 32 vCPUs (Intel Xeon).", "Our DFT code, r²SCAN single point (68 atoms, 12 k-points): 10 s on 16 vCPUs (AMD EPYC).", "Our DFT code, HSE06 single point with band energies (68 atoms, 6 k-points, bands at 1 k-point): 4.4 min on 32 vCPUs (Intel Xeon).", "Our DFT code, r²SCAN single point with band energies (68 atoms, 3×3×3 k-mesh, bands at 4 k-points): 13 s on 16 vCPUs (AMD EPYC).", "Our DFT code, r²SCAN DFPT Γ-point phonons, permittivity and Born charges with their ground state (68 atoms, 12 k-points, further k-points of its own for the field's response): 5.4 min on 16 vCPUs (AMD EPYC).", "pydefect, finite-size charge corrections, 8 runs: 2 to 4 s each on 4 vCPUs (AMD EPYC), summing to 22 s.", "Its runs, timed or not, include those on the perfect crystal, and the semilocal search for the defect's structures."]}}